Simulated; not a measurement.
{"what": "Decomposition of Ru(hfac)2(CO)2 in the gas", "formula": "RuC12H2O6F12", "abbreviations": {"hfac": "hexafluoroacetylacetonate, C5HO2F6"}, "about": "The first step by which one uncharged molecule falls into two, in the gas, which competes with atomic layer deposition. Routes of several steps, chains of radicals, reactions between molecules and those on surfaces weren't searched, and any of them can be far faster. The molecule is a precursor, a co-reactant or a possible by-product of a cycle that deposits a conductor, and may never have been made. Formulas show which atoms are joined, and no multiple bonds.", "method": {"program": "The DFT code, in Gaussian basis sets, with all electrons and scalar relativity (X2C), but for the values that are marked as in plane waves.", "search": "The learned potential OrbMol-v2 searched each species' shapes, conformers and spins. It also ranked the breaking of every bond outside a ring, and the usual eliminations, in which an atom or group moves through a ring of up to six to another that then leaves. It sought the saddles of up to six with low products. DFT followed the loss of each ligand from a metal, and what the potential found likeliest of the rest. Retro-ene steps, those that break two bonds of a ring, and most within one alkyl group weren't searched.", "structures": "The lowest few forms of each low spin, and the saddles, were relaxed in PBE0-D3(BJ), which also gave the harmonic vibrations. That used x2c-TZVPPall on C and H, and the energies' basis on other atoms.", "energies": "Single points on those structures, each with a search for lower electronic states, in x2c-TZVPPall (quadruple zeta from K on) with added diffuse functions, and with no counterpoise correction. Open shells are unrestricted, and so is a singlet where that lowers it. Each species has the spin that is lowest in ωB97M-V, which is the main method, and a saddle has the molecule's. ωB97M(2) is a double hybrid, which can fail badly for a partly filled d shell.", "plane_waves": "Four functionals that are used on metals' surfaces are shown for comparison, and enter no rate. They are PAW single points on the same structures and spins, with 10 Å or more between periodic images, and cutoffs centred on 510 or 570 eV. RPBE has no dispersion, and optB88-vdW is close kin to rev-vdW-DF2, so their agreement shows little.", "thermal_terms": "An ideal gas of rigid rotors with unscaled harmonic vibrations, in one conformer. The entropy of modes under about 100 cm⁻¹ is damped by Grimme's formula. All the methods share these terms, and the spin–orbit shift.", "charges_and_bond_orders": "Intrinsic charges come from the DFT code's own form of intrinsic atomic orbitals, and bond orders are Wiberg–Mayer indices in similar orbitals.", "rates": "A channel with a saddle has transition-state theory's rate, with no tunnelling. One without is a rough ceiling, as no path was calculated: the equilibrium constant, times the rate at which its products would rejoin at every collision of hard spheres 5 Å across. That ceiling and kT/h cap every channel. A barrier to rejoining, a change of spin or the need to line up can make the real rate lower by powers of ten. Each is then slowed to 100 Pa of N2 by Lindemann and Hinshelwood's formula, with strong collisions and harmonic states. They're forward rates alone, and an error of 10 kJ/mol changes one 8-fold at 300 °C. The shared entropies' error can be tenfold too, and isn't in the spread."}, "check_against_measurements": "On 25 measured binding enthalpies of neutral ligands (mostly CO on transition metals, and amines and ethers on group 13), ωB97M-V is off by a mean of 13 kJ/mol (12%), and misses the marks that were set beforehand. On 30 measured transition metals' bond enthalpies (nearly all to F, Cl or methyl, and none of them to Zr or Hf), ωB97M-V is off by a mean of 18 kJ/mol (4.8%), and passes the marks that were set beforehand. Against 5 measured rates of silanes' and aluminium alkyls' eliminations at high pressure, the rates were off by a mean factor of 18.1 in ωB97M-V, 19.8 in PBE0-D3(BJ) and 86.0 in r²SCAN-D4. As free-energy barriers, in ωB97M-V, 8 differences between them of over 0.2 eV (0.68 on average) were 29% off, and 100% had the right sign. So ωB97M-V missed our pass mark (tenfold, with differences under 50% off and 85% right in sign). No transition metal's rate was checked, nor the slowing at low pressure.", "searched": {"starts_of_the_molecule": 50, "channels_ranked_by_the_learned_potential": 13, "saddles_sought": 1, "saddles_that_it_found": 1}, "channels": [{"reaction": "Ru(hfac)2(CO)2 → Ru(hfac)2(CO) + CO", "how": "a ligand leaves the metal", "products_less_the_molecule": {"enthalpy_at_298_K_kJ_per_mol": {"ωB97M-V": 164.1, "PBE0-D3(BJ)": 178.7, "r²SCAN-D4": 201.8, "ωB97M(2)": 180.4}, "agreement": "They agree on its sign, and span 38 kJ/mol, or 23% of ωB97M-V's.", "the_same_in_plane_waves": {"rev-vdW-DF2": 195.4, "r²SCAN+rVV10": 204.0, "optB88-vdW": 195.2, "RPBE": 156.4}, "spin–orbit_shift_within_those_kJ_per_mol (self-consistent two-component PBE0's)": -0.3, "PBE0-D3(BJ)_entropy_at_298_K_and_1_bar_J_per_mol_K": 154}, "ceiling_on_the_forward_rate_at_300_°C": {"log10_per_s_in_100_Pa_of_N2": {"ωB97M-V": 3.0, "PBE0-D3(BJ)": 1.7, "r²SCAN-D4": -0.4, "ωB97M(2)": 1.6}, "in_ωB97M-V": {"at_high_pressure": {"log10_per_s": 3.0, "Arrhenius_energy_kJ_per_mol": 163, "log10_of_the_prefactor_per_s": 17.9}, "log10_of_the_share_of_10_Pa_of_this_reactant_that_this_step_alone_would_split_at_equilibrium": -1.4}}}, {"reaction": "Ru(hfac)2(CO)2 → Ru(hfac)(CO)2 + hfac", "how": "a ligand leaves the metal", "products_less_the_molecule": {"enthalpy_at_298_K_kJ_per_mol": {"ωB97M-V": 336.8, "PBE0-D3(BJ)": 322.2, "r²SCAN-D4": 343.7, "ωB97M(2)": 361.7}, "agreement": "They agree on its sign, and span 39 kJ/mol, or 12% of ωB97M-V's.", "the_same_in_plane_waves": {"rev-vdW-DF2": 357.9, "r²SCAN+rVV10": 348.4, "optB88-vdW": 358.3, "RPBE": 263.9}, "spin–orbit_shift_within_those_kJ_per_mol (self-consistent two-component PBE0's)": -0.3, "PBE0-D3(BJ)_entropy_at_298_K_and_1_bar_J_per_mol_K": 240}, "ceiling_on_the_forward_rate_at_300_°C": {"log10_per_s_in_100_Pa_of_N2": {"ωB97M-V": -8.4, "PBE0-D3(BJ)": -7.1, "r²SCAN-D4": -9.0, "ωB97M(2)": -10.7}, "in_ωB97M-V": {"at_high_pressure": {"log10_per_s": -8.4, "Arrhenius_energy_kJ_per_mol": 338, "log10_of_the_prefactor_per_s": 22.4}, "log10_of_the_share_of_10_Pa_of_this_reactant_that_this_step_alone_would_split_at_equilibrium": -6.9}}}], "these_channels_together": {"conditions": "10 Pa of the vapour in 100 Pa of N2. In ωB97M-V at 300 °C the fastest is Ru(hfac)2(CO)2 → Ru(hfac)2(CO) + CO, which has only a ceiling. It's for single molecules, with no oligomer counted.", "fastest_of_them_at_300_°C": "the same in every method", "log10_of_the_ceiling_on_the_forward_rate_per_s": {"100 °C": {"ωB97M-V": -5.0, "PBE0-D3(BJ)": -7.0, "r²SCAN-D4": -10.2, "ωB97M(2)": -7.2}, "200 °C": {"ωB97M-V": -0.1, "PBE0-D3(BJ)": -1.7, "r²SCAN-D4": -4.3, "ωB97M(2)": -1.9}, "300 °C": {"ωB97M-V": 3.0, "PBE0-D3(BJ)": 1.7, "r²SCAN-D4": -0.4, "ωB97M(2)": 1.6}, "400 °C": {"ωB97M-V": 5.2, "PBE0-D3(BJ)": 4.1, "r²SCAN-D4": 2.3, "ωB97M(2)": 4.0}}, "spread_across_methods_in_powers_of_ten": {"100 °C": 5.3, "200 °C": 4.2, "300 °C": 3.4, "400 °C": 2.9}, "°C_at_which_the_ceiling_on_the_forward_rate_reaches_0.01_per_s": {"ωB97M-V": 155, "PBE0-D3(BJ)": 195, "r²SCAN-D4": 255, "ωB97M(2)": 200}, "°C_at_which_Ru(hfac)2(CO)2 → Ru(hfac)2(CO) + CO_alone_would_split_1%_of_10_Pa_of_its_reactant_at_equilibrium": {"ωB97M-V": 260, "PBE0-D3(BJ)": 305, "r²SCAN-D4": 380, "ωB97M(2)": 310}}, "species": [{"species": "Ru(hfac)2(CO)2", "spin_in_ωB97M-V": "singlet", "spins_relaxed_in_DFT": ["singlet"], "in_PBE0-D3(BJ)": {"ligands": [{"ligand": "CO", "count": 2, "distances_Å": {"Ru–C": [1.873]}, "summed_bond_order": 1.02, "intrinsic_charge_e": 0.05}, {"ligand": "hfac", "count": 2, "distances_Å": {"Ru–O": [2.042, 2.065]}, "summed_bond_order": 0.72, "intrinsic_charge_e": -0.5}], "centre's_charge_e": {"intrinsic": 0.9, "Bader": 1.38}, "dipole_moment_D": 0.66, "highest_filled_level_eV": -7.8, "orbital_gap_eV": 4.73, "zero_point_energy_kJ_per_mol": 405.6, "entropy_at_298_K_J_per_mol_K": 782, "atoms_Å": "Ru 0.000 0.000 0.000; C -0.221 1.847 0.221; O -0.353 2.965 0.355; C -1.857 -0.223 0.109; O -2.980 -0.361 0.175; O 2.061 0.116 -0.048; C 2.728 0.132 -1.110; C 2.274 0.149 -2.423; H 3.003 0.159 -3.215; C 0.927 0.151 -2.770; O -0.089 0.137 -2.035; C 0.554 0.193 -4.261; F -0.240 -0.830 -4.565; F -0.100 1.324 -4.528; F 1.622 0.138 -5.055; C 4.243 0.133 -0.852; F 4.581 -0.942 -0.143; F 4.584 1.216 -0.157; F 4.953 0.125 -1.978; O 0.358 -2.006 -0.336; C 0.697 -2.808 0.566; C 0.835 -2.577 1.929; H 1.142 -3.396 2.558; C 0.600 -1.344 2.528; O 0.244 -0.259 2.010; C 0.763 -1.225 4.052; F 1.211 -2.350 4.606; F -0.413 -0.933 4.608; F 1.617 -0.250 4.348; C 0.985 -4.216 0.022; F -0.111 -4.715 -0.547; F 1.377 -5.062 0.973; F 1.945 -4.157 -0.899"}}, {"species": "Ru(hfac)2(CO)", "spin_in_ωB97M-V": "singlet", "spins_relaxed_in_DFT": ["singlet", "triplet"], "in_PBE0-D3(BJ)": {"ligands": [{"ligand": "CO", "count": 1, "distances_Å": {"Ru–C": [1.781]}, "summed_bond_order": 1.42, "intrinsic_charge_e": 0.06}, {"ligand": "hfac", "count": 2, "distances_Å": {"Ru–O": [2.024, 2.025]}, "summed_bond_order": 0.82, "intrinsic_charge_e": -0.49}], "centre's_charge_e": {"intrinsic": 0.91, "Bader": 1.32}, "atoms_Å": "Ru 0.000 0.000 0.000; C 1.335 0.435 -1.096; O 2.191 0.714 -1.800; O 1.205 -0.660 1.487; C 1.623 -1.843 1.565; C 1.332 -2.925 0.742; H 1.793 -3.873 0.964; C 0.420 -2.865 -0.307; O -0.223 -1.873 -0.734; C 0.095 -4.151 -1.081; F 0.764 -5.205 -0.617; F -1.207 -4.418 -0.993; F 0.405 -3.998 -2.366; C 2.562 -2.054 2.763; F 3.630 -1.269 2.644; F 1.935 -1.740 3.894; F 2.984 -3.314 2.860; O -0.035 1.789 0.947; C -0.713 2.769 0.548; C -1.591 2.841 -0.528; H -2.086 3.778 -0.722; C -1.918 1.746 -1.322; O -1.465 0.575 -1.274; C -2.983 1.917 -2.416; F -2.450 1.662 -3.609; F -3.488 3.149 -2.445; F -3.985 1.065 -2.214; C -0.509 4.015 1.422; F -0.841 3.747 2.683; F 0.769 4.384 1.395; F -1.245 5.048 1.013"}}, {"species": "CO", "spin_in_ωB97M-V": "singlet", "in_PBE0-D3(BJ)": {"bond_lengths_Å": {"C–O": [1.12]}, "atoms_Å": "C 0.000 0.000 0.000; O -1.112 0.001 -0.160"}}, {"species": "Ru(hfac)(CO)2", "spin_in_ωB97M-V": "doublet", "spins_relaxed_in_DFT": ["doublet"], "in_PBE0-D3(BJ)": {"ligands": [{"ligand": "CO", "count": 2, "distances_Å": {"Ru–C": [1.863]}, "summed_bond_order": 1.11, "intrinsic_charge_e": -0.03}, {"ligand": "hfac", "count": 1, "distances_Å": {"Ru–O": [2.067, 2.067]}, "summed_bond_order": 0.6, "intrinsic_charge_e": -0.61}], "centre's_charge_e": {"intrinsic": 0.66, "Bader": 1.0}, "atoms_Å": "Ru 0.000 0.000 0.000; C -0.551 1.700 0.530; O -0.889 2.739 0.853; C -1.633 -0.191 -0.878; O -2.631 -0.306 -1.414; O 0.635 -1.881 -0.574; C 1.729 -2.431 -0.303; C 2.787 -1.925 0.444; H 3.665 -2.532 0.584; C 2.744 -0.659 1.016; O 1.818 0.186 0.965; C 3.952 -0.171 1.828; F 4.446 0.942 1.286; F 3.581 0.103 3.077; F 4.931 -1.074 1.878; C 1.852 -3.840 -0.903; F 3.017 -4.419 -0.611; F 0.877 -4.620 -0.440; F 1.744 -3.781 -2.230"}}, {"species": "hfac", "spin_in_ωB97M-V": "doublet", "in_PBE0-D3(BJ)": {"bond_lengths_Å": {"C–O": [1.21], "C–C": [1.45, 1.55], "C–H": [1.08], "C–F": [1.32, 1.33, 1.34]}, "atoms_Å": "O 0.000 0.000 0.000; C 0.477 -0.516 -0.986; C -0.218 -1.626 -1.615; H -1.144 -1.882 -1.111; C 0.162 -2.397 -2.779; O 1.160 -2.242 -3.441; C -0.850 -3.508 -3.155; F -0.460 -4.177 -4.219; F -0.988 -4.362 -2.133; F -2.050 -2.968 -3.398; C 1.816 0.031 -1.541; F 2.754 -0.915 -1.517; F 2.228 1.045 -0.800; F 1.662 0.462 -2.792"}}], "relaxed_again_in_plane_waves": {"method": "From the same search, relaxed in rev-vdW-DF2 with the spin held, and with vibrations by finite differences. Its entropy is harmonic, at 1 bar, with softer modes raised to 50 cm⁻¹.", "species": [{"species": "Ru(hfac)2(CO)2", "in_rev-vdW-DF2": {"spin": "singlet", "entropy_at_298_K_J_per_mol_K": 817, "wavenumbers_cm⁻¹_(imaginary_as_negative)": "11 12 15 16 19 25 26 45 66 76 86 95 98 105 106 132 138 157 162 186 206 222 235 246 247 257 258 282 289 326 331 344 346 388 394 467 482 490 491 497 502 505 509 510 513 524 540 574 582 585 589 595 627 674 682 703 704 720 721 748 748 800 801 815 815 932 934 1070 1077 1092 1100 1100 1102 1128 1128 1134 1137 1147 1150 1212 1212 1285 1290 1457 1466 1531 1536 1575 1584 2007 2059 3160 3160"}}]}, "run_times": ["search over shapes, conformers and spins, with the learned potential OrbMol-v2, 2 runs (31 to 33 atoms): 255 to 325 s each on 16 vCPUs (AMD EPYC).", "rev-vdW-DF2 relaxations and vibrations in plane waves, in the DFT code (33 atoms): 1,934 s on 32 vCPUs (AMD EPYC).", "single points in four functionals in plane waves, in the DFT code, 2 runs (33 atoms): 112 to 122 s each on 32 vCPUs (AMD EPYC).", "PBE0-D3(BJ) relaxations and vibrations, in the DFT code (33 atoms): 640 s on 32 vCPUs (AMD EPYC).", "single points in four functionals, with PBE0's charges and bond orders, in the DFT code (33 atoms): 332 s on 32 vCPUs (AMD EPYC).", "survey of the ways to fall apart, with the learned potential OrbMol-v2 (33 atoms): 159 s on 16 vCPUs (AMD EPYC).", "PBE0 single points without and with spin–orbit coupling, in the DFT code, 2 runs (31 to 33 atoms): 51 to 67 s each on 16 vCPUs (AMD EPYC).", "PBE0-D3(BJ) relaxations and vibrations, in the DFT code, 2 runs (19 to 31 atoms): 1,151 to 1,476 s each on 16 vCPUs (AMD EPYC).", "single points in four functionals, with PBE0's charges and bond orders, in the DFT code, 2 runs (19 to 31 atoms): 244 to 761 s each on 16 vCPUs (AMD EPYC).", "single points in four functionals in plane waves, in the DFT code, 2 runs (19 to 31 atoms): 159 to 316 s each on 16 vCPUs (AMD EPYC).", "search over shapes, conformers and spins, with the learned potential OrbMol-v2, 3 runs (2 to 19 atoms): 9 to 160 s each on 4 vCPUs (AMD EPYC, Intel Xeon).", "PBE0-D3(BJ) relaxations and vibrations, in the DFT code (2 atoms): 9 s on 4 vCPUs (AMD EPYC).", "single points in four functionals, with PBE0's charges and bond orders, in the DFT code (2 atoms): 7 s on 4 vCPUs (AMD EPYC).", "PBE0 single points without and with spin–orbit coupling, in the DFT code (2 atoms): 4 s on 4 vCPUs (AMD EPYC).", "single points in four functionals in plane waves, in the DFT code, 2 runs (2 to 14 atoms): 57 to 143 s each on 8 vCPUs (AMD EPYC).", "PBE0 single points without and with spin–orbit coupling, in the DFT code, 2 runs (14 to 19 atoms): 115 to 195 s each on 8 vCPUs (AMD EPYC).", "PBE0-D3(BJ) relaxations and vibrations, in the DFT code (14 atoms): 176 s on 8 vCPUs (AMD EPYC).", "single points in four functionals, with PBE0's charges and bond orders, in the DFT code (14 atoms): 72 s on 8 vCPUs (AMD EPYC).", "search for a saddle point, with the learned potential OrbMol-v2 (33 atoms): 425 s on 16 vCPUs (AMD EPYC)."]}